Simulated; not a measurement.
{"property": "core-level binding energies and their shifts (XPS)", "surface": "bare Ru(0001)", "species": "Ru(EtCp)(dmpd) ((2,4-dimethylpentadienyl)(ethylcyclopentadienyl)ruthenium), adsorbed whole. Its Ru is bonded to 3 Ru of the surface; 3 of its C are each bonded to 2 Ru of the surface; 1 of its C is bonded to 3 Ru of the surface; 5 of its H are each bonded to 1 Ru of the surface. Within the adsorbate 2 Ru–C bonds opened.", "structure_from": "r²SCAN+rVV10 in our DFT code relaxed it, after a search with a learned potential. It's a structure in which the adsorbate stays whole, but not the lowest.", "series": ["Core levels after adsorption of compounds of Ru on bare Ru(0001), changing the ligands", "Core levels after adsorption of Ru(EtCp)(dmpd) on the close-packed faces of bare metals, changing the metal", "Core levels after adsorption of Ru(EtCp)(dmpd) on the metals, nitrides and oxides that meet in selective deposition, changing the surface", "Core levels after adsorption of Ru(EtCp)(dmpd) on Ru(0001), changing how the surface is ended"], "slab": "The slab was cut from the bulk crystal, with 4 atomic layers. The lowest 2 are held at the bulk's places. Here its cell has 65 Ru, 14 C and 20 H in all, on 1.01 nm², which makes 0.99 of the added species per nm².", "definition": "A binding energy is the energy that takes one electron out of that atom's core shell, with the other electrons relaxed and the nuclei held, as in the main line of an X-ray photoelectron spectrum (XPS). It counts from the Fermi level. For a shift from a gas, the clean face's work function is added. A shift is this line less the other, so that a positive one is a higher binding energy. Its initial-state part is the change in the depth of the shell's Kohn–Sham level without a hole, and its final-state part is the rest, which is negative where the hole is better screened. Satellites, multiplets and vibrations are left out.", "method": "Plane-wave PAW DFT in VASP 6.6.1, in r²SCAN, RPBE and PBEsol, all on that one structure, with a cutoff of 450 eV, real-space projectors, Gaussian smearing of 0.15 eV, a shifted 3×3 mesh, and the Coulomb kernel cut off across the vacuum. The PAW files are Ru, C and H. Each energy is the difference of two self-consistent total energies, with and without the hole (ΔSCF). The hole is spherical and has no spin, and the rest of the core is frozen. The runs have no spin. The electron goes to the Fermi level. Our own classical correction, for a charge and its mirror image with the calculated dipole, takes out the repulsion of the hole's periodic images. Charges are Bader's, from critic2, and count the hole's own. They're only a rough guide to a shift, since a hole makes its atom's basin swell, and the border between two atoms of one element moves easily. So a species' gain of Bader electrons overstates what the hole draws from the slab, most of all where its atom is bonded to the surface. A bond here is a distance within about 0.4 Å of the sum of two covalent radii.", "scale": "The calculation gives only differences, so each functional is made to match one measured line of each element, which no shift depends on: Ru 3d5/2 at 280 eV from the Fermi level in ruthenium (as given by the X-Ray Data Booklet); C 1s at 290.84 eV in CH4 gas (as given by Wang and Chong, 2025).", "known_errors": "Our lab check was on faces of metals, clean and with atoms or small molecules. r²SCAN missed 19 measured shifts of the substrate's own top atoms by 0.07 eV on average, or 20% of their mean size (RPBE by 0.06 eV and PBEsol by 0.06 eV), and by 0.1 at most, and had the right sign in 15 of the 15 of 0.2 eV or more. It missed 34 binding energies by 0.20 eV on average, or 0.05% (RPBE by 0.26 eV and PBEsol by 0.27 eV), and by 0.7 at most. In a change of those from one species or surface to another it missed by 0.29 eV, or 23% of the changes' mean size. That met our own marks. It had no case like this one, with such a species on this sort of substrate, so these values' errors may be larger. A transition metal's own line in a compound is less sure: r²SCAN missed 6 measured shifts of Ti, Cr, Fe and Co between gases by 0.45 eV on average, or 18% (HSE06 by 0.30 eV). On the molecules by which we chose the PAW files, r²SCAN's shifts differed on average from those of all-electron PySCF, whose whole core relaxes, by 0.34 eV for Ru (5%; 3 molecules; 0.07 eV in the final-state part alone) and 0.05 eV for C (1%; 10 molecules; 0.03 eV in the final-state part alone). In tests on Al, Cu or Ru, a line moved by 0.02 eV on average and 0.07 at most with the holes twice as far apart, at the same coverage (6 holes, in PBEsol); by 0.01 eV on average and 0.02 at most with a finer k-mesh (6 holes, in PBEsol); by 0.04 eV on average and 0.14 at most with a cutoff of 600 eV and exact projectors (6 holes, in r²SCAN). At the top of a tall species the holes' distance moved one by 0.11 eV. No thicker slab of a metal was tested. No shift of a surface species from a free molecule was checked against measurements, and such a one also has the error of the face's vacuum level. The lines are for this coverage, and include the field of the species in the other cells. In three PBEsol tests outside metals, a quarter of the coverage moved a line by 0.14 to 0.37 eV, or 14 to 27% of the species' change to the vacuum level. A line also depends on its structure: bonds 0.02 Å shorter moved one molecule's Hf 4f by 0.22 eV.", "doubts_on_the_structure": ["It counts as whole, but has 4 Ru–C bonds stretched by over 18%, and so has gone part of the way to a reaction."], "substrate": {"about": "Its own lines are of a hole in a supercell of 96 atoms of the bulk crystal, at the slab's calculated lattice. The scales' crystals have lattices of their own, so even a pure metal's line can differ a little from the one that sets its scale.", "binding_energy_eV": {"Ru 3d5/2": {"r²SCAN": 279.99, "RPBE": 280.0, "PBEsol": 279.99}}, "clean_face's_work_function_eV": {"r²SCAN": 5.05, "RPBE": 4.87, "PBEsol": 5.17}, "work_function_with_the_species_in_r²SCAN_eV": 3.26}, "lines": [{"line": "Ru 3d5/2", "atom": "Ru1", "which_is": "Ru in Ru(EtCp)(dmpd), bonded to 6 C, and to 3 Ru of the surface", "atoms_like_it_with_itself": 1, "bond_lengths_ang": {"C": [2.14, 2.17, 2.18, 2.2, 2.22, 2.28], "surface Ru": [2.58, 2.67, 2.78]}, "height_over_the_clean_face's_outermost_heavy_atom_ang": 2.2, "binding_energy_eV": {"r²SCAN": 279.77, "RPBE": 279.77, "PBEsol": 279.74}, "shifts": [{"from": "the substrate's own line", "eV": {"r²SCAN": -0.22, "RPBE": -0.22, "PBEsol": -0.26}, "initial-state_part_in_r²SCAN_eV": -0.51, "final-state_part_in_r²SCAN_eV": 0.29}, {"from": "free Ru(EtCp)(dmpd)'s Ru bonded to 10 C", "eV": {"r²SCAN": -0.79, "RPBE": -0.86, "PBEsol": -0.62}, "initial-state_part_in_r²SCAN_eV": 1.86, "final-state_part_in_r²SCAN_eV": -2.65}], "in_r²SCAN": {"bader_charge_without_and_with_the_hole_e": [0.46, 0.12], "species'_gain_of_bader_electrons_with_the_hole": 1.06, "correction_for_the_hole's_images_already_included_eV": 0.0}}, {"line": "C 1s", "atom": "C2", "which_is": "C in Ru(EtCp)(dmpd), bonded to 2 H and C, and to 3 Ru of the surface", "atoms_like_it_with_itself": 1, "bond_lengths_ang": {"H": [1.16, 1.19], "C": [1.49], "surface Ru": [2.19, 2.22, 2.33]}, "height_over_the_clean_face's_outermost_heavy_atom_ang": 1.7, "binding_energy_eV": {"r²SCAN": 284.77, "RPBE": 284.82, "PBEsol": 284.92}, "shifts": [{"from": "free Ru(EtCp)(dmpd)'s C bonded to 2 H, C and Ru", "eV": {"r²SCAN": 0.78, "RPBE": 0.68, "PBEsol": 0.91}, "initial-state_part_in_r²SCAN_eV": 3.34, "final-state_part_in_r²SCAN_eV": -2.56}], "in_r²SCAN": {"bader_charge_without_and_with_the_hole_e": [-0.34, -1.09], "species'_gain_of_bader_electrons_with_the_hole": 0.87, "correction_for_the_hole's_images_already_included_eV": 0.0}}, {"line": "C 1s", "atom": "C3", "which_is": "C in Ru(EtCp)(dmpd), bonded to H and 2 C, and to 2 Ru of the surface", "atoms_like_it_with_itself": 2, "bond_lengths_ang": {"H": [1.17], "C": [1.46, 1.49], "surface Ru": [2.17, 2.25]}, "height_over_the_clean_face's_outermost_heavy_atom_ang": 1.8, "binding_energy_eV": {"r²SCAN": 284.69, "RPBE": 284.72, "PBEsol": 284.84}, "shifts": [{"from": "free Ru(EtCp)(dmpd)'s C bonded to H, 2 C and Ru (the one at 289.94 eV in r²SCAN, 1.43, 1.43 and 2.20 Å from its heavy neighbours)", "eV": {"r²SCAN": -0.2, "RPBE": -0.29, "PBEsol": -0.05}, "initial-state_part_in_r²SCAN_eV": 2.37, "final-state_part_in_r²SCAN_eV": -2.57}], "in_r²SCAN": {"bader_charge_without_and_with_the_hole_e": [-0.23, -1.11], "species'_gain_of_bader_electrons_with_the_hole": 0.9, "range_of_the_like_atoms'_initial-state_shifts_from_this_one_eV": [0.0, 0.07], "correction_for_the_hole's_images_already_included_eV": 0.0}}, {"line": "C 1s", "atom": "C4", "which_is": "C in Ru(EtCp)(dmpd), bonded to 2 H and C, and to 2 Ru of the surface", "atoms_like_it_with_itself": 1, "bond_lengths_ang": {"H": [1.11, 1.16], "C": [1.5], "surface Ru": [2.14, 2.45]}, "height_over_the_clean_face's_outermost_heavy_atom_ang": 1.9, "binding_energy_eV": {"r²SCAN": 284.33, "RPBE": 284.36, "PBEsol": 284.45}, "shifts": [{"from": "free Ru(EtCp)(dmpd)'s C bonded to 2 H, C and Ru", "eV": {"r²SCAN": 0.35, "RPBE": 0.23, "PBEsol": 0.45}, "initial-state_part_in_r²SCAN_eV": 2.82, "final-state_part_in_r²SCAN_eV": -2.47}], "in_r²SCAN": {"bader_charge_without_and_with_the_hole_e": [-0.23, -1.06], "species'_gain_of_bader_electrons_with_the_hole": 0.82, "correction_for_the_hole's_images_already_included_eV": 0.0}}, {"line": "C 1s", "atom": "C5", "which_is": "C in Ru(EtCp)(dmpd), bonded to H, 2 C and Ru", "atoms_like_it_with_itself": 3, "bond_lengths_ang": {"H": [1.09], "C": [1.42, 1.43], "Ru": [2.17]}, "height_over_the_clean_face's_outermost_heavy_atom_ang": 3.6, "binding_energy_eV": {"r²SCAN": 284.61, "RPBE": 284.59, "PBEsol": 284.68}, "shifts": [{"from": "free Ru(EtCp)(dmpd)'s C bonded to H, 2 C and Ru (the one at 289.97 eV in r²SCAN, 1.43, 1.43 and 2.18 Å from its heavy neighbours)", "eV": {"r²SCAN": -0.32, "RPBE": -0.44, "PBEsol": -0.23}, "initial-state_part_in_r²SCAN_eV": 1.72, "final-state_part_in_r²SCAN_eV": -2.04}], "in_r²SCAN": {"bader_charge_without_and_with_the_hole_e": [-0.07, -1.2], "species'_gain_of_bader_electrons_with_the_hole": 0.87, "range_of_the_like_atoms'_initial-state_shifts_from_this_one_eV": [-0.11, 0.0], "correction_for_the_hole's_images_already_included_eV": -0.02}}, {"line": "C 1s", "atom": "C6", "which_is": "C in Ru(EtCp)(dmpd), bonded to 3 C and Ru", "atoms_like_it_with_itself": 3, "bond_lengths_ang": {"C": [1.42, 1.5, 1.51], "Ru": [2.22]}, "height_over_the_clean_face's_outermost_heavy_atom_ang": 3.2, "binding_energy_eV": {"r²SCAN": 284.8, "RPBE": 284.79, "PBEsol": 284.94}, "shifts": [{"from": "free Ru(EtCp)(dmpd)'s C bonded to 3 C and Ru (the mean of 3 such atoms, at 290.18 eV in r²SCAN, which lie from 290.13 to 290.21)", "eV": {"r²SCAN": -0.34, "RPBE": -0.44, "PBEsol": -0.21}, "initial-state_part_in_r²SCAN_eV": 2.01, "final-state_part_in_r²SCAN_eV": -2.35}], "in_r²SCAN": {"bader_charge_without_and_with_the_hole_e": [-0.12, -1.11], "species'_gain_of_bader_electrons_with_the_hole": 0.88, "range_of_the_like_atoms'_initial-state_shifts_from_this_one_eV": [-0.23, 0.04], "correction_for_the_hole's_images_already_included_eV": -0.02}}, {"line": "C 1s", "atom": "C7", "which_is": "C in Ru(EtCp)(dmpd), bonded to 3 H and C", "atoms_like_it_with_itself": 3, "bond_lengths_ang": {"H": [1.09, 1.09, 1.1], "C": [1.51]}, "height_over_the_clean_face's_outermost_heavy_atom_ang": 3.6, "binding_energy_eV": {"r²SCAN": 285.04, "RPBE": 285.03, "PBEsol": 284.98}, "shifts": [{"from": "free Ru(EtCp)(dmpd)'s C bonded to 3 H and C (the mean of 3 such atoms, at 290.25 eV in r²SCAN)", "eV": {"r²SCAN": -0.16, "RPBE": -0.29, "PBEsol": -0.11}, "initial-state_part_in_r²SCAN_eV": 1.72, "final-state_part_in_r²SCAN_eV": -1.88}], "in_r²SCAN": {"bader_charge_without_and_with_the_hole_e": [0.06, -1.1], "species'_gain_of_bader_electrons_with_the_hole": 0.74, "range_of_the_like_atoms'_initial-state_shifts_from_this_one_eV": [-0.2, 0.09], "correction_for_the_hole's_images_already_included_eV": -0.05}}, {"line": "C 1s", "atom": "C8", "which_is": "C in Ru(EtCp)(dmpd), bonded to 2 H and 2 C", "atoms_like_it_with_itself": 1, "bond_lengths_ang": {"H": [1.09, 1.1], "C": [1.5, 1.52]}, "height_over_the_clean_face's_outermost_heavy_atom_ang": 4.0, "doubt": "With a hole in every cell the work function is under 2 eV, so the species probably draws too many electrons. In one such test, putting the holes twice as far apart cut those by 30%, and the line by 0.11 eV. The hole draws much of an electron from the slab, although it lies over 4 Å above the surface. That state may be weak in a spectrum, whose main line would then lie higher.", "binding_energy_eV": {"r²SCAN": 285.41, "RPBE": 285.38, "PBEsol": 285.37}, "shifts": [{"from": "free Ru(EtCp)(dmpd)'s C bonded to 2 H and 2 C", "eV": {"r²SCAN": -0.05, "RPBE": -0.19, "PBEsol": -0.01}, "initial-state_part_in_r²SCAN_eV": 1.67, "final-state_part_in_r²SCAN_eV": -1.72}], "in_r²SCAN": {"bader_charge_without_and_with_the_hole_e": [0.06, -1.06], "species'_gain_of_bader_electrons_with_the_hole": 0.74, "correction_for_the_hole's_images_already_included_eV": -0.07}}, {"line": "Ru 3d5/2", "atom": "Ru9", "which_is": "surface Ru bonded to 9 Ru, and to 2 C and Ru of the species", "atoms_like_it_with_itself": 1, "bond_lengths_ang": {"Ru": "2.63 to 2.85", "species C": [2.17, 2.29], "species Ru": [2.58]}, "height_over_the_clean_face's_outermost_heavy_atom_ang": 0.1, "binding_energy_eV": {"r²SCAN": 279.9, "RPBE": 279.92, "PBEsol": 279.92}, "shifts": [{"from": "the substrate's own line", "eV": {"r²SCAN": -0.09, "RPBE": -0.07, "PBEsol": -0.07}, "initial-state_part_in_r²SCAN_eV": -0.11, "final-state_part_in_r²SCAN_eV": 0.02}], "in_r²SCAN": {"bader_charge_without_and_with_the_hole_e": [0.08, -0.22], "correction_for_the_hole's_images_already_included_eV": 0.0}}, {"line": "Ru 3d5/2", "atom": "Ru10", "which_is": "surface Ru bonded to 9 Ru, and to C and Ru of the species", "atoms_like_it_with_itself": 2, "bond_lengths_ang": {"Ru": "2.61 to 2.85", "species C": [2.14], "species Ru": [2.67]}, "height_over_the_clean_face's_outermost_heavy_atom_ang": 0.1, "binding_energy_eV": {"r²SCAN": 279.78, "RPBE": 279.8, "PBEsol": 279.81}, "shifts": [{"from": "the substrate's own line", "eV": {"r²SCAN": -0.21, "RPBE": -0.19, "PBEsol": -0.18}, "initial-state_part_in_r²SCAN_eV": -0.22, "final-state_part_in_r²SCAN_eV": 0.01}], "in_r²SCAN": {"bader_charge_without_and_with_the_hole_e": [0.06, -0.25], "correction_for_the_hole's_images_already_included_eV": 0.0}}, {"line": "Ru 3d5/2", "atom": "Ru11", "which_is": "surface Ru bonded to H and 9 Ru, and to C of the species", "atoms_like_it_with_itself": 5, "bond_lengths_ang": {"H": [1.93], "Ru": "2.58 to 2.77", "species C": [2.33]}, "height_over_the_clean_face's_outermost_heavy_atom_ang": 0.0, "binding_energy_eV": {"r²SCAN": 279.76, "RPBE": 279.77, "PBEsol": 279.78}, "shifts": [{"from": "the substrate's own line", "eV": {"r²SCAN": -0.24, "RPBE": -0.23, "PBEsol": -0.21}, "initial-state_part_in_r²SCAN_eV": -0.2, "final-state_part_in_r²SCAN_eV": -0.04}], "in_r²SCAN": {"bader_charge_without_and_with_the_hole_e": [0.04, -0.24], "range_of_the_like_atoms'_initial-state_shifts_from_this_one_eV": [-0.05, 0.02], "correction_for_the_hole's_images_already_included_eV": 0.0}}], "agreement_of_the_functionals": {"shifts_whose_sign_they_agree_on": 9, "shifts_whose_sign_they_disagree_on": 0, "other_shifts_within_0.1_eV_of_zero_in_one_or_more": 3, "their_mean_span": "0.15 eV, or 49% of the shifts' mean size"}, "clean_face's_top_atoms'_binding_energies_in_r²SCAN_eV": ["Ru bonded to 9 Ru, 0.0 Å deep: 279.65", "Ru bonded to 12 Ru, 2.0 Å deep: 280.16"], "structure": {"about": "In Å, with z along the outward normal. The atoms with lines are numbered, and the rest of the species and the slab's nearest atoms follow.", "cell_ang": [[10.788, 0.0, 0.0], [-5.394, 9.343, 0.0], [0.0, 0.0, 22.0]], "atoms": ["Ru1 0.00 0.00 0.00", "C2 -2.90 0.06 -0.58", "C3 1.73 -2.12 -0.40", "C4 -0.57 2.68 -0.34", "C5 -1.43 0.84 1.40", "C6 -0.60 1.91 0.96", "C7 -2.50 -1.42 1.41", "C8 2.88 0.75 1.77", "Ru9 1.21 -0.88 -2.10", "Ru10 -0.24 1.57 -2.14", "Ru11 -4.27 -0.87 -2.22", "C 1.03 -1.02 1.57", "C 2.05 -0.21 0.98", "C 3.56 1.86 0.98", "C 2.53 -0.91 -0.23", "C 0.65 -2.01 0.62", "H 0.66 -0.90 2.58", "H 2.26 1.17 2.57", "H 3.65 0.16 2.28", "H 2.84 2.42 0.37", "H 4.31 1.45 0.29", "H 4.08 2.56 1.64", "H 3.67 -1.00 -0.30", "H 2.32 -3.13 -0.37", "H -0.08 -2.80 0.79", "C -2.07 -0.19 0.64", "C 0.12 2.65 2.06", "H -3.92 -0.45 -0.36", "H -3.17 1.21 -0.47", "H -2.58 -2.28 0.74", "H -3.49 -1.25 1.86", "H -1.80 -1.66 2.21", "H -1.31 0.62 2.46", "H 0.22 2.04 2.97", "H -0.44 3.55 2.32", "H 1.11 2.97 1.75", "H -1.52 3.34 -0.36", "H 0.26 3.40 -0.20", "Ru -2.96 1.50 -2.26", "Ru 2.44 -3.22 -2.24", "Ru 3.84 -0.83 -2.22", "Ru -1.61 3.81 -2.24", "Ru -1.61 -0.82 -2.11", "Ru 1.12 3.86 -2.25", "Ru -4.29 -2.41 -4.29", "Ru -5.62 -0.07 -4.29", "Ru 1.11 2.25 -4.28", "Ru -1.58 2.26 -4.29", "Ru -2.92 -0.08 -4.32", "Ru 2.45 -0.06 -4.29", "Ru -5.61 -3.17 -2.26", "Ru 1.11 -2.40 -4.31", "Ru -2.94 -3.19 -2.24", "Ru -5.66 1.53 -2.27", "Ru -0.23 -0.08 -4.29", "Ru 2.47 1.52 -2.24", "Ru -0.27 -3.20 -2.26", "Ru -1.57 -5.50 -2.25", "Ru -4.32 3.82 -2.26"]}, "run_times": ["the ground state of a slab in VASP, in PBEsol and then RPBE and then r²SCAN (99 atoms): 1,478 s on 16 vCPUs (Intel Xeon).", "a core hole of a slab in VASP, in PBEsol and then RPBE and then r²SCAN, 11 runs (99 atoms): 1,143 to 2,419 s each on 16 vCPUs (AMD EPYC, Intel Xeon)."]}